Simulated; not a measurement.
{"formula": "Ni3AuSi6", "space_group": "R-3m", "property": "pair of antisites", "of": {"defect": "Au and Si on each other's sites", "charge": 0}, "method": {"name": "r²SCAN supercell, relaxed in a fixed cell", "program": "dft", "known_error": "It wasn't checked against measurement; in our tests larger cells changed it by up to 0.52 eV, and may change it by more where the two atoms aren't neighbours or leave their sites."}, "notes": ["Two nearby atoms of unlike elements, from among Au, Ni and Si, were exchanged in a supercell of 70 atoms that repeats every 9.9 Å, and all atoms were relaxed in the fixed cell.", "An element's sites are numbered in the order in which the structure lists them.", "The values leave out spin–orbit coupling."], "structure": {"cell": {"a": 3.749, "c": 33.659}, "sites": [["Ni", "3a", 0, 0, 0], ["Ni", "6c", 0, 0, 0.4245], ["Au", "3b", 0, 0, 0.5], ["Si", "6c", 0, 0, 0.0697], ["Si", "6c", 0, 0, 0.2142], ["Si", "6c", 0, 0, 0.3574]], "relaxed_in": "r²SCAN", "starting_structure": "a calculated one from the Materials Project"}, "values": {"energy_to_exchange_two_nearby_atoms_eV": 1.44}, "ground_state": {"method": "r²SCAN", "program": "dft", "energy_above_hull_meV_per_atom": 0, "magnetic_order": "none"}, "notes_on_the_results": {"notes": ["The cheapest pair is Au–Si2 (2.69 Å), whose exchange takes 1.44 eV.", "The mean distance to the atoms that were nearest to each site goes from 2.65 to 2.60 Å with Si on Au's site (2 Ni, 1 Au and 5 Si, which end at 2.33 to 2.75 Å) and from 2.36 to 2.58 Å with Au on Si2's site (3 Ni).", "A learned potential (PET-OMat) gave DFT its first guesses, and found no other low minimum by pushing the atoms around this pair, leaving aside any in which it goes back. Also relaxed: Au–Si3 (4.80 Å), 0.01 eV higher; Ni2–Si3 (2.26 Å), 0.49 eV higher; Au–Si1 (3.92 Å), 0.54 eV higher; Ni2–Si1 (2.28 Å), 1.06 eV higher. Part of that comparison is only on the relaxation's coarser k-points. Further pairs were relaxed only with that potential, which puts Au–Ni2 (2.54 Å), Ni2–Si2 (2.36 Å), Au–Ni1 (6.01 Å) and 3 more higher, though it can misrank them."]}, "run_times": {"this_property": ["The learned potential PET-OMat, relaxations of a supercell with an antisite pair (70 atoms, 11 defect positions): 45 s on 16 vCPUs (AMD EPYC).", "r²SCAN relaxation in a fixed cell, 6 runs (70 atoms, 18 k-points): from 57 s (4 steps) to 84 s (7 steps) on 16 vCPUs (AMD EPYC), summing to 6.7 min.", "r²SCAN single point, 12 runs (70 atoms): from 66 s (18 k-points, spin-polarised) to 5.3 min (168 k-points) on 16 vCPUs (AMD EPYC), summing to 25 min.", "r²SCAN single point, 2 runs (10 atoms): 17 s (126 k-points) and 1.7 min (1,176 k-points) on 4 vCPUs (Intel Xeon 6975P-C).", "Together these used 8.6 vCPU-hours.", "Its runs, timed or not, include those on the perfect crystal."]}}